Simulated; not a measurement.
{"film": "amorphous Ga–Zn oxide (Ga:Zn = 2:1)", "defect": "one added H", "method": "Plane-wave PAW DFT in VASP 6.6.1, with the potentials In_d, Ga_d_GW, Zn, O and H, at 450 eV, in a periodic amorphous cell of about 72 metal atoms, made self-consistent at the one k-point (¼, ¼, ¼). Each run begins with a rough one in PBEsol, which in a charged cell gives a BRMIX warning, as it starts from neutral atoms. Every run is a single point at a structure that r²SCAN relaxed in our DFT code, in a cell that a learned potential had quenched. A defect's structure is a minimum from a search about one site. It needn't be the lowest there, nor its charge the stable one. The cell has one defect for about 100 O, and a uniform background cancels any charge. Its O are matched to the perfect film's by the least movement, which also names any vacant site, and a distance from the defect is from the nearest of that site and its H. r²SCAN and LAK are meta-GGAs, and HSE06 is a screened hybrid. A quadrupole coupling, as NMR sees it, is C_Q = eQV_zz/h, where V_zz is the largest principal value in size of the electric field gradient at the nucleus, with the atoms at rest and no spin. η is that tensor's asymmetry, from 0 to 1, and near 1 the sign of C_Q means little. Q is 2.85783 for ²H, −25.58 for ¹⁷O, 772 for ¹¹⁵In, 107 for ⁷¹Ga and 122 for ⁶⁷Zn, in mb (Pyykkö, Mol. Phys. 116, 1328, 2018), the last good to 8%. The cores are frozen, so their polarisation is left out. The atoms described are any H, any hydroxyl's O, the nearest metal to any H on metal and, where electrons are trapped, the nearby metal or pair of metals whose spheres gain most s electrons in r²SCAN. Beside an H, those must also match the metals that hold the electrons in our DFT code. If that leaves no O or no metal, the most changed one is added, which is that within 4 Å whose 1s level the defect moves most, up or down. In, Ga and Zn count as bonded to O within 2.65, 2.35 and 2.5 Å, and to H within 2.45, 2.2 and 2.25, and H to O within 1.3.", "film's_making": "The film is modelled by 8 cubic, periodic and stoichiometric cells of 168 atoms, with no surface and no hydrogen of their own. A learned potential cooled each from a melt, at 10 K/ps from 1,900 to 700 K, at no pressure. r²SCAN relaxed the cells to zero pressure, though a cube keeps a shear stress of about 1 GPa, and aged them: it put a vacancy (neutral, and +2) or a proton at each O, or a hydride beside each metal atom, relaxed, undid that and relaxed again, and kept any form that was over 0.04 eV lower with no O–O or metal–metal bond. A wider search can still find lower ones. A sputtered or ALD film isn't made so, and its structure may differ.", "known_errors": "Against PySCF's r²SCAN with all electrons in 11 small molecules, the gradients at In, Ga and Zn were on average 10 to 12% too small with the usual potentials, and 2 to 4% with semicore ones, which free the next s and p shells. With either they were about 4% too small at O, and 3% too large at H. In four cells of amorphous InGaZnO₄, semicore potentials raised In's by 10%, Ga's by 9% and Zn's by 4%. No value here is corrected for that. In five defects' cells with the usual potentials, a cutoff of 600 eV or four k-points moved an element's in r²SCAN by under 1% on average. No larger cell was tried, and no second code has repeated a film.", "lab_check": "Against seven measured couplings of Zn, Ga and O in crystalline oxides and hydroxides, r²SCAN's median miss was 20%, which misses our bar of 15%, LAK's 20% and HSE06's 18%. r²SCAN's were 20 to 26% too small at three Ga, 43% at the one Zn, and up to 17% too large at three O. With semicore potentials, which we tried afterwards, its median miss was 18%. We found none at In or H, or in a film.", "series": "Quadrupole couplings: added H atoms in amorphous Ga–Zn oxide (Ga:Zn = 2:1)", "cell": {"name": "cell 8, site 160", "atoms_with_no_defect": "Ga48 Zn24 O96", "side_Å": 12.94, "film's_density_g/cm³": 5.08}, "charge": "+1", "hydrogen_is": "a hydroxyl", "atoms_within_4_Å_of_the_defect_or_described_below,_by_their_numbers_in_this_cell,_xyz_in_Å": "H 168: 0.00 0.00 0.00; O 101: -0.46 0.87 -0.03; O 136: 1.06 -1.10 0.53; Ga 20: -1.13 1.17 1.67; Ga 46: 2.29 -0.22 -0.57; O 74: 1.50 0.66 -1.94; Ga 6: 0.43 2.10 -1.47; Zn 69: -0.41 -2.57 0.17; Zn 58: 1.22 -1.36 2.43; O 100: -1.71 -2.26 -1.19; O 82: 0.27 1.51 2.81; O 167: -1.19 -2.47 1.95; O 99: -2.51 0.21 2.36; O 143: 1.54 3.10 -0.28; O 139: -1.58 2.91 1.17; O 133: -1.27 2.64 -1.95; O 160: 0.50 -2.08 -2.96; Zn 60: 0.87 -0.34 -3.61; O 119: 3.65 0.82 0.12; Ga 14: -2.44 2.81 -0.56; O 151: 3.21 -1.73 -1.02; Ga 28: -2.78 -1.60 2.07; Zn 50: 1.06 3.09 1.99; O 91: 1.07 -3.74 -0.20; Ga 0: 2.66 -2.93 0.31; O 125: -3.66 1.52 -0.20", "nuclei": [{"nucleus": "²H of atom 168", "is": "a hydroxyl's H", "neighbours_(and_how_many_O_each_metal_has)": "nearest O at 0.987 and 1.62 Å; its O has Ga at 1.85 Å (4 O), Ga at 2.09 Å (5 O)", "C_Q_MHz": {"r²SCAN": 0.219, "LAK": 0.217, "HSE06": 0.22}, "η": {"r²SCAN": 0.14, "LAK": 0.15, "HSE06": 0.14}}, {"nucleus": "¹⁷O of atom 101", "is": "a hydroxyl's O", "neighbours_(and_how_many_O_each_metal_has)": "Ga at 1.85 Å (4 O), Ga at 2.09 Å (5 O); H at 0.987 Å", "from_the_defect_Å": 0.99, "in_the_perfect_film": "Ga at 1.82 Å (4 O), Ga at 1.89 Å (5 O), Ga at 2.00 Å (5 O)", "moved_from_there_Å": 0.85, "in_the_perfect_film_in_r²SCAN": {"C_Q_MHz": 4.73, "η": 0.97}, "C_Q_MHz": {"r²SCAN": 6.23, "LAK": 6.04, "HSE06": 6.39}, "η": {"r²SCAN": 0.33, "LAK": 0.42, "HSE06": 0.32}}, {"nucleus": "⁷¹Ga of atom 0", "is": "the most changed metal within 4 Å", "neighbours": "O at 1.83, 1.85, 1.87 and 1.88 Å; nearest metal Ga at 2.87 Å", "from_the_defect_Å": 3.97, "in_the_perfect_film": "O at 1.87, 1.90, 1.90, 1.94 and 2.03 Å; nearest metal Ga at 2.88 Å", "moved_from_there_Å": 0.17, "in_the_perfect_film_in_r²SCAN": {"C_Q_MHz": -9.7, "η": 0.66}, "C_Q_MHz": {"r²SCAN": -6.7, "LAK": -6.6, "HSE06": -6.8}, "η": {"r²SCAN": 0.36, "LAK": 0.34, "HSE06": 0.39}}], "other_atoms_within_4_Å": {"columns": "the atom (and its neighbours), its distance from the defect in Å, C_Q in MHz in the perfect film in r²SCAN, the same here in r²SCAN, LAK and HSE06, and η here in r²SCAN", "rows": ["O 136 (GaZn2, was Ga2Zn2) 1.62 -2.83 -3.76 -3.55 -3.90 0.83", "Ga 20 (4 O) 2.33 -18.7 14.2 14.4 14.9 0.88", "Ga 46 (4 O, was 5 O) 2.37 16.4 13.7 13.6 14.2 0.56", "O 74 (Ga2Zn) 2.53 2.73 4.25 3.98 4.42 0.75", "Ga 6 (5 O) 2.60 -14.6 -23.9 -24.0 -24.8 0.37", "Zn 69 (4 O) 2.60 24.1 25.4 25.9 25.9 0.24", "Zn 58 (3 O) 3.04 47.4 48.1 48.9 48.7 0.65", "O 100 (Ga2Zn) 3.07 5.33 5.47 4.98 5.68 0.16", "O 82 (Ga2Zn) 3.20 5.52 5.16 4.84 5.33 0.54", "O 167 (GaZn2) 3.37 4.06 4.43 4.15 4.56 0.63", "O 99 (Ga2Zn) 3.45 -5.32 4.99 4.65 5.12 0.92", "O 143 (Ga2Zn2, was Ga2Zn) 3.47 -4.78 -3.14 -3.01 -3.28 0.63", "O 139 (Ga3) 3.51 5.30 4.48 4.28 4.62 0.59", "O 133 (Ga2Zn) 3.52 5.95 6.01 5.58 6.20 0.31", "O 160 (Ga2Zn) 3.65 4.68 4.55 4.20 4.75 0.24", "Zn 60 (4 O) 3.72 20.3 24.6 24.9 25.0 0.66", "O 119 (Ga3) 3.74 6.27 6.02 5.65 6.20 0.13", "Ga 14 (4 O) 3.76 15.4 17.5 17.5 18.1 0.75", "O 151 (Ga3) 3.79 5.22 5.81 5.42 6.03 0.41", "Ga 28 (4 O) 3.81 19.1 19.3 19.2 20.0 0.39", "Zn 50 (4 O, was 3 O) 3.83 58.2 34.8 35.3 35.1 0.50", "O 91 (Ga2Zn) 3.89 4.72 5.71 5.37 5.89 0.41", "O 125 (GaZn2) 3.97 4.91 5.02 4.62 5.20 0.20"]}, "run_times": ["r²SCAN ground state, with core levels and field gradients, in VASP, 2 runs (168 to 169 atoms): 588 to 736 s each on 16 vCPUs (AMD EPYC).", "LAK ground state, with core levels and field gradients, in VASP (169 atoms): 568 s on 16 vCPUs (AMD EPYC).", "HSE06 ground state, with core levels and field gradients, in VASP (169 atoms): 3,114 s on 16 vCPUs (Intel Xeon)."]}